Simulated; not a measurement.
{"formula": "MoO2Cl2", "space_group": "Pmm2", "property": "band gap", "method": {"name": "HSE06, without phonons or spin–orbit coupling, but for the values that name the coupling", "program": "dft", "known_error": "In our tests on 25 oxides of early transition metals to which it gave 2 to 4 eV, HSE06 missed the measured gap, mostly an edge of absorption, by 0.4 eV on average, and was usually too wide."}, "notes": ["Coordinates of k are in the reciprocal axes of the conventional cell.", "The remaining notes are on the crystal's structure and ground state.", "The crystal lies 40 meV per atom above another structure of this formula, one built by analogy with a form of MoO₂Br₂, in space group Cc."], "structure": {"cell": {"a": 3.706, "b": 7.973, "c": 4.017}, "sites": [["Mo", "1a", 0, 0, 0], ["O", "1a", 0, 0, 0.4217], ["O", "1c", 0.5, 0, 0.9257], ["Cl", "2g", 0, 0.2841, 0.8987]], "relaxed_in": "r²SCAN+rVV10", "starting_structure": "a calculated one from the Alexandria database"}, "values": {"band_gap_eV": 2.34, "gap_type": "indirect, but nearly direct", "valence_top_at": "zone-boundary point k = (0, 0.5, 0.5)", "conduction_bottom_at": "zone-boundary point k = (0, 0.5, 0)", "least_direct_gap_eV": 2.37, "least_direct_gap_at": "zone-boundary point k = (0, 0.5, 0.5)", "band_gap_with_spin_orbit_eV": 2.33}, "ground_state": {"method": "r²SCAN+rVV10", "program": "dft", "energy_above_hull_meV_per_atom": 40, "band_gap_eV": 1.75, "magnetic_order": "none"}, "notes_on_the_results": {"notes": ["The gap with spin–orbit coupling is HSE06's, less the 0.01 eV that the coupling takes from the gap in r²SCAN on this structure."]}, "run_times": {"this_property": ["HSE06 single point with band energies (5 atoms, 72 k-points, bands at 6 k-points): 9 s on 16 vCPUs (Intel Xeon).", "r²SCAN single point, 2 runs (5 atoms): 6 s (72 k-points) and 9 s (320 k-points) on 4 vCPUs (Intel Xeon).", "r²SCAN single point with band energies, 2 runs (5 atoms, 72 k-points): 9 s (bands at 33 k-points) and 13 s (bands at 121 k-points) on 4 vCPUs (Intel Xeon).", "r²SCAN+SOC single point with band energies (5 atoms, 72 k-points, with a search for the band edges over many further k-points): 33 s on 16 vCPUs (Intel Xeon).", "Together these used 14 vCPU-minutes.", "Of these, the runs added for a study of the band edges with spin–orbit coupling (methods run: r²SCAN, r²SCAN+SOC) used 11 vCPU-minutes.", "A calculation may also rest on runs that weren't added for it."]}}